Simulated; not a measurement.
{"formula": "Zr3Ru4Sn", "space_group": "R-3m", "property": "Bader charges", "method": {"name": "r²SCAN, with Bader's analysis of the density", "program": "our DFT code", "known_error": "In our tests on over 100 crystals, our DFT code's and VASP's mean charges of an element differed by 0.01 e in the median, and by about 0.3 e at most, in perchlorates, where our DFT code's match a calculation with all the electrons."}, "notes": ["Sites are numbered by element in the order of the structure's list, and are given only where an element's atoms differ by 0.05 e or more.", "A Bader charge is not an oxidation state: in a salt it's usually smaller, and in an alloy it also counts how the atoms share the space.", "Our own script averages the atoms' charges, and gives any maximum of the density on a bond between two like atoms of a non-metal or metalloid to those atoms.", "The values leave out spin–orbit coupling.", "The remaining notes are on the crystal's structure and ground state.", "In an intermetallic compound, boride, carbide or silicide of a transition metal, the gap in r²SCAN can be too wide as well as too narrow."], "values": {"mean_charges_e": {"Zr": 1.62, "Ru": -1.26, "Sn": 0.21}, "charges_of_unlike_sites_e": {"Ru1": -1.22, "Ru2": -1.31}, "mean_basin_volumes_Å3": {"Zr": 12.6, "Ru": 20.2, "Sn": 17.5}}, "structure": {"cell": {"a": 4.578, "c": 22.55}, "sites": [["Zr", "3a", 0, 0, 0], ["Zr", "6c", 0, 0, 0.247], ["Ru", "6c", 0, 0, 0.1227], ["Ru", "6c", 0, 0, 0.3736], ["Sn", "3b", 0, 0, 0.5]], "relaxed_in": "r²SCAN", "starting_structure": "a calculated one from the Alexandria database"}, "ground_state": {"method": "r²SCAN", "program": "our DFT code", "energy_above_hull_meV_per_atom": 1, "magnetic_order": "none"}, "run_times": {"this_property": ["Our DFT code, r²SCAN single point with Bader charges (8 atoms, 256 k-points): 12 s on 4 vCPUs (AMD EPYC)."]}}